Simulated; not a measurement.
{"formula": "TiCoNi", "space_group": "P-3m1", "property": "magnetic ordering temperature, exchange couplings and magnons", "method": {"name": "r²SCAN linear response, with a classical Monte Carlo", "program": "The DFT code and UppASD 6.0.2"}, "notes": ["These values belong to the calculated collinear order, which may well not be the real one, and another order would have others.", "The spins are turned slightly, with all the electrons free to relax, and the energy is mapped on E = −Σ J e·e over pairs of unit vectors, so a positive J favours parallel spins.", "The Curie–Weiss temperature is much rougher than an ordering temperature, and can have the wrong sign where couplings compete.", "A coupling's neighbours are the number of such pairs that an atom of its first site has, on average.", "An element's sites are numbered as they come in the structure.", "The remaining notes are on the crystal's structure and ground state.", "r²SCAN puts the magnetic metals Cr, Fe and Co too low in energy beside many of their compounds, so one that has been made can seem unstable, most of all where that element is among its competing phases.", "r²SCAN can give a metal moments that are too large, or that the real one lacks, and can choose the wrong order."], "caution": "Some of these results are doubtful; see the notes after them.", "structure": {"cell": {"a": 4.127, "c": 4.971}, "sites": [["Ti", "2d", "1/3", "2/3", 0.2065], ["Co", "2d", "1/3", "2/3", 0.7004], ["Ni", "1a", 0, 0, 0], ["Ni", "1b", 0, 0, 0.5]], "relaxed_in": "r²SCAN", "starting_structure": "a calculated one from the Alexandria database"}, "values": {"curie_temperature_K": 321, "mean_field_temperature_K": 421, "curie_weiss_temperature_K": 421, "model_keeps_the_order": true, "magnon_bandwidth_meV": 305, "spin_wave_stiffness_meV_Å2": 675, "exchange_stiffness_pJ_per_m": 8.8, "mean_spins_with_what_they_induce_μB": {"Co": 1.19}, "chief_couplings": [{"pair": "Co–Co", "distance_Å": 3.11, "neighbours": 3, "J_meV": 22.8}, {"pair": "Co–Co", "distance_Å": 3.81, "neighbours": 3, "J_meV": -3.8}, {"pair": "Co–Co", "distance_Å": 4.13, "neighbours": 6, "J_meV": 4.4}, {"pair": "Co–Co", "distance_Å": 5.17, "neighbours": 3, "J_meV": -4.5}, {"pair": "Co–Co", "distance_Å": 5.62, "neighbours": 3, "J_meV": 7.1}, {"pair": "Co–Co", "distance_Å": 8.71, "neighbours": 6, "J_meV": 1.7}, {"pair": "Co–Co", "distance_Å": 8.71, "neighbours": 6, "J_meV": 0.4}]}, "ground_state": {"method": "r²SCAN", "program": "dft", "energy_above_hull_meV_per_atom": 138, "magnetic_order": "ferromagnetic"}, "notes_on_the_results": {"notes": ["In this calculation it is a metal. The moments on Ti (0.33 μB), Ni1 (0.43 μB) and Ni2 (0.30 μB) count as induced, and not as spins. Induced moments are by Hirshfeld's partitioning.", "All of one atom's couplings add up to: Co +109 meV. The model fades them out between 12 and 24 Å, and each sum is of the faded ones, though the chief couplings are given whole.", "In the model this order is stable against every small turn, so no spiral, canting or other order lies lower.", "Moments this small change their size as they turn, which the model leaves out, so the temperatures may be wrong by a factor of two or more.", "The magnons are from linear spin-wave theory without anisotropy. Their stiffness is the geometric mean of three principal values that run from 510 to 780 meV Å². The higher magnons would be broadened by the electrons' spin flips. The model holds these small moments at a fixed size, so its magnons may be far off.", "The response is on a k-mesh of 576 points, with a smearing of 0.1 eV.", "A metal's distant couplings converge slowly. In our test on 142 metals of up to 16 atoms, by the force theorem, a k-mesh 1.5 times as fine, with the couplings faded out by 36 Å, changed the mean-field temperature by a median 1%. It changed those stiffnesses and magnon speeds that we would give as values by a median 3%, and one in ten by over 14%, and it reversed the order's stability against small turns in 9 of the metals.", "The remaining notes are on the crystal's structure and ground state.", "The crystal's relaxation began in space group P6_3/mmc with 6 atoms in the primitive cell, and didn't keep that symmetry."]}, "run_times": {"this_property": ["r²SCAN single point (12 atoms, 144 k-points, spin-polarised, light settings): 19 s on 4 vCPUs (Intel Xeon).", "r²SCAN single point with exchange couplings (12 atoms, 576 k-points, spin-polarised): 23 min on 8 vCPUs (Intel Xeon).", "UppASD, classical Heisenberg Monte Carlo temperature scan with the model's ground state and spin waves (4 spins and 3,178 couplings per cell, supercells of some thousands of spins): 7.4 min on 4 vCPUs (AMD EPYC).", "Together these used 3.6 vCPU-hours."]}}